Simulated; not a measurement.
{"formula": "Zr2Cr4Ni3C3", "space_group": "C2/c", "property": "plasma frequency and Fermi velocity", "method": {"name": "r²SCAN", "program": "The DFT code and BoltzTraP2 26.3.1", "known_error": "In our tests on 28 metals, its plasma frequencies missed the measured ones by 13% in the median and were mostly too high, most of all in the magnets Fe and FeSn, at 1.7 and 2.6 times the measured."}, "notes": ["BoltzTraP2 interpolated the bands from 1084 irreducible k-points. The sums over the Fermi surface are at 300 K, without spin–orbit coupling. The plasma frequency is Drude's, unscreened. All electrons are taken to have one mean free path λ, which isn't calculated. Correlations that make electrons heavier are left out.", "These are the figures of the magnetic order that is given, and can change much with that order.", "The remaining notes are on the crystal's structure and ground state.", "r²SCAN puts the magnetic metals Cr, Fe and Co too low in energy beside many of their compounds, so one that has been made can seem unstable, most of all where that element is among its competing phases.", "r²SCAN can give a metal moments that are too large, or that the real one lacks, and can choose the wrong order."], "values": {"plasma_frequency_eV": 1.74, "rms_fermi_velocity_1e5_m_per_s": 1.53, "resistivity_times_mean_free_path_1e-16_ohm_m2": 26.6, "lowest_plasma_frequency_eV": 1.16, "highest_plasma_frequency_eV": 2.0, "resistivity_times_mean_free_path_along_best_axis_1e-16_ohm_m2": 19.9, "resistivity_times_mean_free_path_along_worst_axis_1e-16_ohm_m2": 58.2}, "structure": {"cell": {"a": 8.859, "b": 5.112, "c": 12.75, "beta": 103.75}, "sites": [["Zr", "8f", 0.04, 0.0817, 0.88], ["Cr", "8f", 0.111, 0.4081, 0.0819], ["Cr", "8f", 0.2263, 0.4208, 0.4185], ["Ni", "4e", 0, 0.4222, 0.25], ["Ni", "8f", 0.248, 0.1638, 0.2509], ["C", "4c", 0.25, 0.25, 0], ["C", "8f", 0.0862, 0.2579, 0.4999]], "relaxed_in": "r²SCAN", "starting_structure": "a calculated one from the Open Quantum Materials Database"}, "ground_state": {"method": "r²SCAN", "program": "dft", "energy_above_hull_meV_per_atom": 65, "magnetic_order": "antiferromagnetic"}, "notes_on_the_results": {"notes": ["The plasma frequency is 2.00 eV along b, 1.94 along a and 1.16 normal to the ab plane, with a root mean square of 1.74. On their own k-mesh, these sums have 0.58 states per eV and atom at the Fermi level.", "The resistivity times λ is 19.9 × 10⁻¹⁶ Ω m² along b, 22.0 along a and 58.2 normal to the ab plane, with a harmonic mean of 26.6."]}, "run_times": {"this_property": ["r²SCAN single point with band energies, 9 runs (24 atoms, 320 k-points, spin-polarised): from 2.4 min (bands at 271 k-points) to 10 min (bands at 136 k-points) on 16 vCPUs, summing to 57 min.", "BoltzTraP2, band interpolation and Boltzmann transport, 3 runs (24 atoms, 22 bands): from 7 s (136 irreducible k-points) to 10 s (1,084 irreducible k-points) on 4 vCPUs, summing to 25 s.", "Together these used 15 vCPU-hours."]}}